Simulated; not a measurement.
{"formula": "BaPt3As", "space_group": "Cmcm", "property": "plasma frequency and Fermi velocity", "method": {"name": "r²SCAN", "program": "The DFT code and BoltzTraP2 26.3.1", "known_error": "In our tests on 28 metals, its plasma frequencies missed the measured ones by 13% in the median and were mostly too high, most of all in the magnets Fe and FeSn, at 1.7 and 2.6 times the measured."}, "notes": ["BoltzTraP2 interpolated the bands from 1134 irreducible k-points. The sums over the Fermi surface are at 300 K, without spin–orbit coupling. The plasma frequency is Drude's, unscreened. All electrons are taken to have one mean free path λ, which isn't calculated. Correlations that make electrons heavier are left out."], "structure": {"cell": {"a": 6.388, "b": 10.764, "c": 5.929}, "sites": [["Ba", "4c", 0, 0.2411, 0.25], ["Pt", "4c", 0, 0.685, 0.25], ["Pt", "8e", 0.2839, 0, 0], ["As", "4c", 0, 0.9096, 0.25]], "relaxed_in": "r²SCAN", "starting_structure": "a calculated one from the Alexandria database"}, "values": {"plasma_frequency_eV": 3.37, "rms_fermi_velocity_1e5_m_per_s": 4.24, "resistivity_times_mean_free_path_1e-16_ohm_m2": 20.7, "lowest_plasma_frequency_eV": 2.32, "highest_plasma_frequency_eV": 4.48, "resistivity_times_mean_free_path_along_best_axis_1e-16_ohm_m2": 12.4, "resistivity_times_mean_free_path_along_worst_axis_1e-16_ohm_m2": 39.2}, "ground_state": {"method": "r²SCAN", "program": "dft", "energy_above_hull_meV_per_atom": 65, "magnetic_order": "none"}, "notes_on_the_results": {"notes": ["The plasma frequency is 4.48 eV along a, 2.92 along b and 2.32 along c, with a root mean square of 3.37. On their own k-mesh, these sums have 0.49 states per eV and atom at the Fermi level.", "The resistivity times λ is 12.4 × 10⁻¹⁶ Ω m² along a, 25.6 along b and 39.2 along c, with a harmonic mean of 20.7."]}, "run_times": {"this_property": ["r²SCAN single point with band energies, 7 runs (10 atoms, 240 k-points): from 15 s (bands at 320 k-points) to 47 s (bands at 1,134 k-points) on 16 vCPUs, summing to 3.5 min.", "BoltzTraP2, band interpolation and Boltzmann transport, 4 runs (10 atoms, 5 bands): from 4 s (72 irreducible k-points) to 11 s (1,134 irreducible k-points) on 4 vCPUs (AMD EPYC), summing to 24 s.", "Together these used 57 vCPU-minutes."]}}